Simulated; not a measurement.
{"formula": "La3TlC", "space_group": "Pm-3m", "property": "optical response and colour of a metal", "method": {"name": "r²SCAN", "program": "dft", "known_error": "In our tests on 21 metals, its reflectance near 633 nm missed the measured one by 4 percentage points in the median, but by 19 to 28 in copper, TiN and AuAl₂, and in an earlier test by 38 in VN."}, "notes": ["The spectrum is that of independent particles, without local fields or spin–orbit coupling. The free electrons' damping isn't calculated, but taken as 0.1 eV. The transitions between bands are smeared by 0.1 eV, and their lifetimes, which would smooth peaks and dips, are left out.", "A reflectance is a flat surface's at normal incidence, and the colour is that of its mirror reflection in daylight. They and ε are means over polarisations. The film is free-standing and has that mean ε, and the sunlight is AM1.5G. The sphere is far smaller than the wavelength, and a value for a range is a mean over photon energy.", "r²SCAN misplaces the f levels of La, so the transitions from or to them are unreliable.", "The lowest plasmon is taken as the first energy at which ε₁ rises through zero with an ε₂ under 2, or under 5 if that zero is sharp. The strongest peak of energy loss can lie far higher."], "values": {"unscreened_plasma_energy_of_free_electrons_eV": 2.23, "lowest_plasmon_eV": 7.18, "interband_onset_eV": null, "reflectance_percent": {"450 nm": 46, "550 nm": 48, "633 nm": 52, "650 nm": 52}, "permittivity_at_633_nm": {"ε1": 0.77, "ε2": 19}, "interband_ε2": {"0.5 eV": 24, "0.75 eV": 24, "1 eV": 23, "1.25 eV": 27, "1.5 eV": 20, "2 eV": 18, "3 eV": 8.7, "5 eV": 6.0}, "colour_CIELAB": {"L*": 76, "a*": 2, "b*": 4, "C*": 4}, "sunlight_absorbed_by_an_opaque_piece_percent": 50, "daylight_through_a_10_nm_film_percent": 29, "absorption_of_a_small_sphere_in_water_um2_per_um3": {"400 to 700 nm": 19, "700 to 1350 nm": 5.5}, "mean_interband_ε2_from_800_to_2500_nm": 24}, "structure": {"cell": {"a": 5.244}, "sites": [["La", "3c", 0, 0.5, 0.5], ["Tl", "1a", 0, 0, 0], ["C", "1b", 0.5, 0.5, 0.5]], "relaxed_in": "r²SCAN", "starting_structure": "a calculated one from the Materials Project"}, "ground_state": {"method": "r²SCAN", "program": "dft", "energy_above_hull_meV_per_atom": 0, "magnetic_order": "none"}, "notes_on_the_results": {"notes": ["The mean ε₁ first rises through zero at 0.47 eV, but with an ε₂ of 29 that is too damped to count as a plasmon. The lowest zero that is sharp, or has little loss, is the plasmon at 7.18 eV.", "Up to 8 eV, the mean ε₂ of the transitions between bands has a local peak of 12 at 4.4 eV. It is already over 1 at 0.3 eV, the lowest energy that is looked at, so no onset is given. A clear window, in which it stays under 1 just above the plasmon, is looked for only where the plasmon lies under 5 eV.", "Between 0.5 and 5 eV, a small sphere of it in water absorbs with its most prominent peak at 3.84 eV, where its cross-section for each volume is 40 μm² per μm³ and ε is 0.42 + 8.5i. By 5 eV that cross-section has risen further, to 79. The sphere's plasmon needs ε₁ near −3.5 and a small ε₂."]}, "run_times": {"this_property": ["r²SCAN single point with independent-particle optics (5 atoms, 500 k-points, 76 empty bands): 1.9 min on 4 vCPUs (AMD EPYC)."]}}